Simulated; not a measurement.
{"formula": "Sr2PtZn3", "space_group": "Fmmm", "property": "relaxed structure and formation energy", "method": {"name": "r²SCAN", "program": "our DFT code", "known_error": "On alloys and other crystals with few anions or none in our tests, it missed measured formation enthalpies by 0.05 eV per atom and volumes by 1.5% on average. Its competing phases and elements may have used any of our builds. Put on one zero, their energies agreed within 0.13 meV per atom in nine of ten, but about one magnetic run in fifty ended in another state."}, "notes": ["A learned potential took the relaxation's first steps, and DFT finished it. No distortion of lower symmetry was looked for, except any that an order of spins or orbitals brings, so the crystal may be unstable against one.", "The values with spin–orbit coupling rest on a further run, with no atom moved. All the others leave it out. In our tests on six compounds, our DFT code and VASP differed by 0.01 eV per atom on average in the coupling's effect on the formation energy.", "The hull is built from a list of measured and predicted phases of these elements, in the same method. Most of those were relaxed by a learned potential and then loosely by DFT, which in a few left the potential's cell as it was.", "In our tests the cohesive energies of 22 transition metals missed by 0.4 eV per atom on average, and a compound carries its elements' errors in proportion.", "The states at the Fermi level are averaged over about 0.1 eV.", "A label such as Sr1 counts that element's sites, in the structure's order.", "The formation energy is relative to fcc Sr (ferromagnetic in r²SCAN, unlike the real metal; the moments lower that metal by about 8 meV per Sr atom), fcc Pt and hcp Zn.", "Our list of phases has no other structure of this formula, so none was compared."], "values": {"formation_energy_eV_per_atom": -0.492, "energy_above_hull_meV_per_atom": 23, "cohesive_energy_eV_per_atom": 2.77, "band_gap_eV": 0.0, "states_at_fermi_level_per_eV_per_atom": 0.45, "unenhanced_sommerfeld_coefficient_mJ_per_K2_per_mol_of_atoms": 1.07, "density_g_per_cm3": 6.49, "volume_Å3_per_atom": 24.15, "magnetic_order": "none", "formation_energy_with_spin_orbit_eV_per_atom": -0.477, "band_gap_with_spin_orbit_eV": 0.0, "states_at_fermi_level_with_spin_orbit_per_eV_per_atom": 0.48, "dimensions_of_bonding": 3, "is_polar": false, "nearest_neighbours_Å": {"Pt–Zn": 2.53, "Sr–Pt": 3.27, "Sr–Zn": 3.3}, "neighbours": {"Sr1": "8 Zn (4 at 3.31 and 4 at 3.32 Å) and 4 Pt at 3.34 Å", "Sr2": "2 Pt at 3.27 Å and 10 Zn (4 at 3.30 and 6 at 3.38 Å)", "Pt": "3 Zn (1 at 2.53 and 2 at 2.54 Å) and 6 Sr (2 at 3.27 and 4 at 3.34 Å)", "Zn1": "1 Pt at 2.53 Å, 2 Zn at 2.59 Å and 6 Sr (4 at 3.32 and 2 at 3.38 Å)", "Zn2": "1 Pt at 2.54 Å, 2 Zn at 2.58 and 2.59 Å and 6 Sr (2 at 3.30, 2 at 3.31 and 2 at 3.38 Å)"}, "lowest_mixture_of_other_formulas": [{"formula": "SrZn5", "space_group": "Pnma", "share_of_atoms": 0.4, "formation_energy_eV_per_atom": -0.26, "structure_is_from": "the Materials Project"}, {"formula": "Sr2PtZn", "space_group": "P2_1/m", "share_of_atoms": 0.4, "formation_energy_eV_per_atom": -0.639, "structure_is_by_analogy": true}, {"formula": "SrPtZn", "space_group": "P6_3/mmc", "share_of_atoms": 0.2, "formation_energy_eV_per_atom": -0.778, "structure_is_from": "Alexandria"}], "energy_above_that_mixture_meV_per_atom": 23}, "structure": {"cell": {"a": 8.496, "b": 8.923, "c": 15.288}, "sites": [["Sr", "8f", 0.25, 0.25, 0.25], ["Sr", "8g", 0.2441, 0, 0], ["Pt", "8i", 0, 0, 0.1656], ["Zn", "8i", 0, 0, 0.331], ["Zn", "16m", 0, 0.2481, 0.0843]], "relaxed_in": "r²SCAN", "before_relaxation": {"source": "a calculated one from the Alexandria database", "space_group": "Fmmm", "cell": {"a": 8.535, "b": 9.015, "c": 15.468}, "sites": [["Sr", "8f", 0.25, 0.25, 0.25], ["Sr", "8g", 0.2426, 0, 0], ["Pt", "8i", 0, 0, 0.1651], ["Zn", "8i", 0, 0, 0.3308], ["Zn", "16m", 0, 0.2488, 0.0844]]}}, "notes_on_the_results": {"notes": ["The relaxed crystal is itself among the listed phases, one from Alexandria.", "No lower state came from starting with parallel spins."]}, "run_times": {"relaxation_and_ground_state": ["The learned potential PET-MAD, first guess at the structure, which DFT may not use (12 atoms): 21 s on 4 vCPUs (AMD EPYC).", "Our DFT code, r²SCAN single point, 4 runs (12 atoms): from 14 s (128 k-points, light settings) to 23 s (128 k-points, spin-polarised, light settings) on 4 vCPUs (AMD EPYC), summing to 77 s.", "Our DFT code, r²SCAN single point (12 atoms, 360 k-points): 11 s on 16 vCPUs (AMD EPYC).", "Our DFT code, r²SCAN relaxation, 2 runs (12 atoms): 15 s (147 k-points, 6 steps) and 22 s (360 k-points, 5 steps) on 16 vCPUs (AMD EPYC).", "Our DFT code, r²SCAN single point with band energies (12 atoms, 189 k-points, bands at 160 k-points): 20 s on 16 vCPUs (AMD EPYC).", "Our DFT code, r²SCAN single point with density of states (12 atoms, 75 k-points, 600-point k-mesh for the density of states): 15 s on 16 vCPUs (AMD EPYC).", "Our DFT code, r²SCAN+SOC single point with density of states (12 atoms, 75 k-points, 600-point k-mesh for the density of states): 42 s on 16 vCPUs (AMD EPYC).", "Together these used 40 vCPU-minutes."]}}